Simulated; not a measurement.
{"formula": "LiH2PO3", "space_group": "Pna2_1", "property": "surface energy and band edges", "of": {"face": "(0 1 0)", "termination": "H, with H (out of Li2H2) at 0.38 Å, PO at 1.26 Å, O at 1.54 Å, O at 2.29 Å, H at 2.52 Å, Li2H (out of Li2H2) at 2.91 Å and O at 3.52 Å beneath it as cut"}, "method": {"name": "r²SCAN on a slab, with HSE06 for the band edges that are marked so", "program": "dft", "known_error": "In our tests on ten faces, ionisation energies were on average 0.4 eV off in HSE06 and 0.8 in r²SCAN, and up to 1.1 and 1.7 too low (MgO), and seven faces' affinities 0.3 and 0.4 eV off on average, and up to 0.9 and 1.2; the surface energy is untested."}, "notes": ["The band edges are the crystal's own, and leave out the face's states in the gap.", "The cut isn't flat, but goes round some atoms.", "The slab is bare and stoichiometric. A learned potential (PET-OMat) chose its cut and starting positions, from which r²SCAN relaxed it, with its middle held. A reconstruction may have been missed.", "The remaining notes are on the crystal's structure and ground state.", "The gap in r²SCAN is typically 20 to 30% too narrow, by our tests."], "caution": "Some of these results are doubtful; see the notes after them.", "values": {"surface_energy_J_per_m2": 0.34, "ionisation_energy_eV": 6.85, "electron_affinity_eV": -0.92, "ionisation_energy_hse06_eV": 7.65, "electron_affinity_hse06_eV": -1.3, "filled_surface_states_above_valence_top_eV": 0.17, "tensile_surface_stress_averaged_over_directions_N_per_m": 0.1, "outer_atoms_move_out_from_slab_middle_A": {"H": 0.1}}, "structure": {"cell": {"a": 11.033, "b": 5.048, "c": 5.154}, "sites": [["Li", "4a", 0.0796, 0.0141, 0], ["H", "4a", 0.1282, 0.5762, 0.396], ["H", "4a", 0.1599, 0.5013, 0.8632], ["P", "4a", 0.1537, 0.32, 0.4836], ["O", "4a", 0.0693, 0.1218, 0.3614], ["O", "4a", 0.1229, 0.3337, 0.7852], ["O", "4a", 0.2124, 0.771, 0.9414]], "relaxed_in": "r²SCAN", "starting_structure": "a calculated one from the Materials Project", "slab": {"atoms": 112, "thickness_A": 20.2, "surface_cell": {"a": 5.15, "b": 11.03, "gamma": 90.0}}}, "ground_state": {"method": "r²SCAN", "program": "dft", "energy_above_hull_meV_per_atom": 2, "magnetic_order": "none"}, "notes_on_the_results": {"notes": ["The slab's lowest empty level lies 1.2 eV below the crystal's conduction band. It isn't counted as a state of the face, since it is bound by under 0.7 eV, if at all, and so probably spreads into the vacuum.", "The gap is wider than any in our tests, so the band edges may be off by more than in those.", "The cut breaks 3.5 Li–O (1.93 Å) bonds per nm², besides 3.5 H···O (1.53 Å) hydrogen bonds, for the two new faces together."]}, "run_times": {"this_property": ["The learned potential PET-OMat, first guess at the structure, which DFT may not use (28 atoms): 12 s on 4 vCPUs (AMD EPYC).", "The learned potential PET-OMat, screening and relaxations of candidate slabs, 4 runs: from 87 s (at most 128 atoms, 1 face) to 13 min (at most 128 atoms, 12 faces) on 16 vCPUs (AMD EPYC), summing to 26 min.", "r²SCAN relaxation in a fixed cell, 6 runs (cell with vacuum): from 11 s (28 atoms, 16 k-points, 6 steps) to 61 s (140 atoms, 8 k-points, 7 steps) on 16 vCPUs (AMD EPYC), summing to 3.3 min.", "r²SCAN single point, 7 runs (cell with vacuum): from 10 s (84 atoms, 3 k-points) to 38 s (140 atoms, 8 k-points) on 16 vCPUs (AMD EPYC), summing to 2.7 min.", "r²SCAN single point, 5 runs (28 atoms): from 13 s (48 k-points) to 17 s (16 k-points, cell with vacuum) on 4 vCPUs (AMD EPYC), summing to 71 s.", "r²SCAN single point with band energies, 3 runs (cell with vacuum): from 38 s (56 atoms, 16 k-points, bands at 28 k-points) to 1.9 min (140 atoms, 8 k-points, bands at 18 k-points) on 16 vCPUs (AMD EPYC), summing to 3.8 min.", "r²SCAN single point with band energies, 2 runs (28 atoms, bands at 1 k-point): 7 s (18 k-points) and 9 s (24 k-points) on 4 vCPUs (AMD EPYC).", "HSE06 single point with band energies (28 atoms, 18 k-points, bands at 3 k-points): 16 s on 16 vCPUs (AMD EPYC).", "HSE06 single point, 3 runs (cell with vacuum): from 17 s (28 atoms, 9 k-points) to 93 s (84 atoms, 6 k-points) on 16 vCPUs (AMD EPYC), summing to 2.9 min.", "Together these used 10 vCPU-hours.", "These runs were for 3 cuts of its faces together."]}}